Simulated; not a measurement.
{"material": "amorphous Ho₂Si₂O₇ on Si", "family": "amorphous insulators on silicon, germanium and other cubic channels", "design": {"channel": "Si", "host": "Si", "guest": "Ho", "share": 0.5, "nitrogen": 0}, "what": "one cell of amorphous Ho₂Si₂O₇", "formula": "Ho20O70Si20", "method": "Quenched from the melt with the learned potential PET-MAD, which also gave the vibrations, and relaxed with its cell in r²SCAN (our DFT code). The gap with vibrations is from one snapshot, so its difference from the gap at rest is noisy. A gap is at Γ. It passes over one filled level for every 20 anions, and up to as many empty ones that are spread over fewer than ten atoms. The optical permittivity is from r²SCAN in VASP.", "check_against_measurements": {"summary": "This method failed its check, against internal photoemission from one group on 12 channels and photoemission from seven groups on silicon. Between channels, a change in the insulator's conduction edge over the channel's valence edge was 0.68 eV off (root mean square), where 0.5 was allowed and predicting no change gives 0.70. A change of insulator was 0.69 eV off for electrons, against 0.64, and 0.87 for holes, against 0.92. Without silica, both were about twice as far off as predicting no change. Against internal photoemission, the conduction edges of insulators other than silica lay 0.5 eV too low on silicon, on average, and 0.5 eV too high on germanium. Barriers for holes were 0.7 eV too high on average, and Al₂O₃'s and HfO₂'s on silicon 0.9 to 2.3 eV too high. Nine of the alloy channels weren't compared, SiGe among them. The channel's gap, which the barrier for electrons subtracts, is unchecked, as are the density, the permittivity and the bonds.", "properties": {}}, "known_limit": "Where our DFT code holds a lanthanide's 4f shell in the core, it uses pslibrary's PAW files with an added f projector. That projector was set by agreement with VASP, so a repeat in VASP isn't wholly independent.", "caveats": ["The learned potential treated Ho as Y. DFT has Ho with its 4f shell in the core, so the edges leave out any 4f levels.", "By our own rule, a cell is partly crystallised if its cations' strongest Bragg peak is over half a perfect crystal's. Glassy ones have 0.15 to 0.4 of it, and some lie between.", "The hybrid's gaps of these glasses can miss those of real films by about 2 eV either way. Silica's is 9.9 eV against a measured 8.9 (Afanas'ev and Stesmans, 2000)."], "quench_ps": 13.8, "partly_crystallised": false, "density_g_cm3": 5.408, "optical_permittivity_zz": 2.923, "gap_ev": {"r2scan": 4.779, "hse06": 5.882, "dielectric_dependent_pbe0": 7.516, "dielectric_dependent_pbe0_with_vibrations": 7.18}, "cations": {"Ho": {"anions_around": 6.65, "median_bond_angstrom": 2.324}, "Si": {"anions_around": 4.0, "median_bond_angstrom": 1.628}}, "largest_force_left_ev_angstrom": 0.053, "structure_from_learned_potential": {"lattice_angstrom": [[11.611, 0.0, 0.0], [0.0, 11.611, 0.0], [0.0, 0.0, 11.611]], "sites_fractional": [["O", 0.4202, 0.019, 0.9585], ["O", 0.091, 0.8844, 0.0862], ["O", 0.0884, 0.4328, 0.0723], ["O", 0.7361, 0.2172, 0.7999], ["O", 0.8109, 0.9614, 0.4653], ["Ho", 0.304, 0.888, 0.2254], ["O", 0.3153, 0.5326, 0.1296], ["O", 0.9255, 0.409, 0.2273], ["O", 0.1513, 0.6682, 0.0519], ["Si", 0.8114, 0.3278, 0.2196], ["O", 0.2562, 0.2954, 0.9977], ["Ho", 0.8216, 0.7925, 0.835], ["O", 0.9561, 0.9807, 0.2512], ["O", 0.0936, 0.2113, 0.1365], ["Ho", 0.1998, 0.6833, 0.418], ["O", 0.6016, 0.7845, 0.331], ["Ho", 0.2418, 0.2903, 0.7996], ["Si", 0.7042, 0.4492, 0.0209], ["Ho", 0.1007, 0.6114, 0.6774], ["Si", 0.0106, 0.1305, 0.8852], ["Ho", 0.9676, 0.874, 0.5907], ["O", 0.7893, 0.137, 0.5953], ["O", 0.704, 0.668, 0.7075], ["Ho", 0.9441, 0.5857, 0.1286], ["O", 0.1293, 0.0579, 0.8611], ["O", 0.5968, 0.8438, 0.8851], ["O", 0.3879, 0.8108, 0.7229], ["O", 0.4862, 0.9706, 0.2789], ["O", 0.0665, 0.5715, 0.3159], ["O", 0.7934, 0.6103, 0.2894], ["O", 0.3315, 0.1755, 0.6905], ["Ho", 0.8016, 0.7971, 0.3403], ["O", 0.3033, 0.4914, 0.3884], ["O", 0.9582, 0.3044, 0.4615], ["O", 0.5292, 0.4964, 0.448], ["O", 0.9693, 0.7254, 0.9559], ["Si", 0.1235, 0.9319, 0.7956], ["Si", 0.0895, 0.7814, 0.9894], ["Si", 0.7412, 0.0004, 0.582], ["O", 0.179, 0.8321, 0.8876], ["Si", 0.4236, 0.419, 0.3944], ["O", 0.9199, 0.668, 0.7092], ["O", 0.7835, 0.8827, 0.0054], ["O", 0.381, 0.0618, 0.4721], ["O", 0.1215, 0.1526, 0.3619], ["Si", 0.03, 0.8683, 0.2145], ["O", 0.5715, 0.3335, 0.6954], ["Ho", 0.483, 0.1741, 0.5959], ["Si", 0.2903, 0.6449, 0.0539], ["O", 0.939, 0.764, 0.2074], ["O", 0.1217, 0.269, 0.6354], ["O", 0.0283, 0.0348, 0.5313], ["O", 0.6356, 0.0437, 0.0176], ["Si", 0.6471, 0.9002, 0.9994], ["Ho", 0.4242, 0.1646, 0.2989], ["O", 0.2721, 0.0696, 0.2141], ["Si", 0.35, 0.5242, 0.8281], ["Si", 0.1213, 0.3048, 0.0326], ["Ho", 0.4248, 0.3725, 0.0737], ["O", 0.7869, 0.919, 0.6848], ["O", 0.4364, 0.5811, 0.7313], ["O", 0.274, 0.6528, 0.5975], ["Si", 0.3951, 0.6955, 0.6488], ["Si", 0.5122, 0.1143, 0.9954], ["O", 0.5705, 0.844, 0.1054], ["Si", 0.8401, 0.2034, 0.709], ["O", 0.4262, 0.292, 0.4575], ["O", 0.9399, 0.127, 0.7662], ["O", 0.6616, 0.409, 0.8926], ["Si", 0.8118, 0.6472, 0.6206], ["Ho", 0.6233, 0.5307, 0.2791], ["O", 0.2728, 0.2799, 0.2507], ["O", 0.5876, 0.4873, 0.0904], ["Ho", 0.5962, 0.5274, 0.6237], ["O", 0.1361, 0.8372, 0.2984], ["O", 0.0345, 0.4768, 0.5708], ["O", 0.0742, 0.7314, 0.5388], ["Ho", 0.9024, 0.4913, 0.4042], ["Ho", 0.4068, 0.8424, 0.9011], ["Si", 0.0102, 0.3392, 0.5872], ["Ho", 0.9335, 0.1184, 0.4009], ["Ho", 0.1791, 0.4471, 0.2467], ["Ho", 0.4801, 0.878, 0.4726], ["O", 0.0611, 0.263, 0.909], ["O", 0.729, 0.3836, 0.3184], ["O", 0.8337, 0.1929, 0.2451], ["O", 0.7789, 0.5247, 0.5578], ["Ho", 0.2007, 0.0968, 0.5579], ["O", 0.9363, 0.0898, 0.9887], ["O", 0.7539, 0.3338, 0.0893], ["Si", 0.5918, 0.889, 0.2367], ["O", 0.6022, 0.0125, 0.5655], ["O", 0.4716, 0.3873, 0.2647], ["O", 0.8997, 0.3244, 0.6762], ["O", 0.1848, 0.9417, 0.6744], ["Ho", 0.8248, 0.0499, 0.12], ["O", 0.5352, 0.213, 0.895], ["O", 0.5012, 0.7045, 0.5604], ["O", 0.3393, 0.6314, 0.9208], ["O", 0.3463, 0.7685, 0.0838], ["Si", 0.6226, 0.2962, 0.8205], ["O", 0.7989, 0.5483, 0.0202], ["O", 0.343, 0.7996, 0.3807], ["Si", 0.181, 0.172, 0.2396], ["O", 0.4836, 0.189, 0.1108], ["O", 0.2248, 0.4883, 0.778], ["O", 0.8351, 0.7345, 0.5133], ["O", 0.716, 0.9476, 0.2403], ["O", 0.4051, 0.4108, 0.8802], ["O", 0.9928, 0.8857, 0.7828]]}, "structure_after_r2scan": {"lattice_angstrom": [[11.817, 0.118, -0.16], [0.118, 11.248, -0.02], [-0.16, -0.02, 11.508]], "sites_fractional": [["O", 0.427, 0.0162, 0.9529], ["O", 0.0863, 0.8847, 0.083], ["O", 0.0854, 0.4431, 0.0753], ["O", 0.7449, 0.2434, 0.8136], ["O", 0.8088, 0.9699, 0.4671], ["Ho", 0.301, 0.8886, 0.2243], ["O", 0.3253, 0.5302, 0.1295], ["O", 0.9149, 0.4086, 0.2211], ["O", 0.1614, 0.6672, 0.0528], ["Si", 0.8011, 0.3306, 0.2176], ["O", 0.2573, 0.3031, 0.0145], ["Ho", 0.8249, 0.7846, 0.8319], ["O", 0.9433, 0.9704, 0.2527], ["O", 0.097, 0.224, 0.1504], ["Ho", 0.1976, 0.6857, 0.4182], ["O", 0.6067, 0.775, 0.3247], ["Ho", 0.2379, 0.2824, 0.8044], ["Si", 0.6952, 0.4619, 0.0226], ["Ho", 0.0993, 0.6176, 0.676], ["Si", 0.0122, 0.1301, 0.8945], ["Ho", 0.9602, 0.8772, 0.5925], ["O", 0.7767, 0.1443, 0.609], ["O", 0.7079, 0.6653, 0.7018], ["Ho", 0.9438, 0.5778, 0.1212], ["O", 0.1295, 0.058, 0.8617], ["O", 0.6083, 0.836, 0.878], ["O", 0.3878, 0.8098, 0.7325], ["O", 0.4841, 0.9641, 0.2719], ["O", 0.0737, 0.5611, 0.3175], ["O", 0.7993, 0.6164, 0.2855], ["O", 0.3267, 0.1717, 0.6896], ["Ho", 0.8106, 0.8044, 0.3321], ["O", 0.3117, 0.5031, 0.3893], ["O", 0.9605, 0.3016, 0.4604], ["O", 0.5341, 0.5033, 0.4381], ["O", 0.9749, 0.715, 0.9516], ["Si", 0.125, 0.9279, 0.7941], ["Si", 0.0911, 0.7766, 0.9865], ["Si", 0.7378, 0.0043, 0.5845], ["O", 0.1787, 0.825, 0.8869], ["Si", 0.4282, 0.4229, 0.3921], ["O", 0.919, 0.6651, 0.7026], ["O", 0.7902, 0.8766, 0.0058], ["O", 0.3819, 0.0597, 0.4695], ["O", 0.1131, 0.114, 0.3615], ["Si", 0.0299, 0.8648, 0.2113], ["O", 0.5721, 0.3366, 0.6913], ["Ho", 0.4771, 0.1718, 0.5998], ["Si", 0.2973, 0.6443, 0.0516], ["O", 0.9475, 0.7539, 0.2053], ["O", 0.1203, 0.2653, 0.6408], ["O", 0.0183, 0.0456, 0.5471], ["O", 0.6408, 0.0408, 0.0139], ["Si", 0.6559, 0.8931, 0.9955], ["Ho", 0.4212, 0.1699, 0.2995], ["O", 0.2755, 0.0763, 0.2087], ["Si", 0.348, 0.5171, 0.8204], ["Si", 0.1235, 0.3109, 0.04], ["Ho", 0.4375, 0.3786, 0.0655], ["O", 0.7874, 0.9173, 0.6862], ["O", 0.4336, 0.5722, 0.7252], ["O", 0.2695, 0.6597, 0.5985], ["Si", 0.3914, 0.6966, 0.6497], ["Si", 0.5172, 0.113, 0.9911], ["O", 0.5757, 0.8354, 0.0958], ["Si", 0.8383, 0.2121, 0.7179], ["O", 0.4369, 0.2966, 0.463], ["O", 0.9323, 0.1274, 0.7798], ["O", 0.6333, 0.4233, 0.8991], ["Si", 0.8111, 0.645, 0.6122], ["Ho", 0.6303, 0.5541, 0.2841], ["O", 0.256, 0.2736, 0.3035], ["O", 0.5876, 0.5056, 0.1004], ["Ho", 0.5968, 0.5293, 0.6174], ["O", 0.1381, 0.8401, 0.2961], ["O", 0.034, 0.4791, 0.5708], ["O", 0.0687, 0.7355, 0.5329], ["Ho", 0.909, 0.4927, 0.3986], ["Ho", 0.4245, 0.8333, 0.9081], ["Si", 0.0102, 0.3383, 0.5891], ["Ho", 0.9311, 0.1161, 0.4005], ["Ho", 0.1964, 0.448, 0.2455], ["Ho", 0.4818, 0.8782, 0.4644], ["O", 0.0645, 0.2656, 0.9157], ["O", 0.7244, 0.3915, 0.3159], ["O", 0.8253, 0.1915, 0.2448], ["O", 0.7761, 0.5226, 0.5448], ["Ho", 0.1958, 0.092, 0.5583], ["O", 0.9486, 0.0896, 0.0039], ["O", 0.7421, 0.3369, 0.0851], ["Si", 0.5911, 0.8835, 0.2301], ["O", 0.601, 0.0111, 0.5639], ["O", 0.456, 0.3742, 0.2604], ["O", 0.9032, 0.3286, 0.6772], ["O", 0.1843, 0.9374, 0.6734], ["Ho", 0.821, 0.0507, 0.116], ["O", 0.5411, 0.2076, 0.886], ["O", 0.4954, 0.7066, 0.5629], ["O", 0.3463, 0.6245, 0.9196], ["O", 0.3535, 0.7695, 0.0846], ["Si", 0.6197, 0.3039, 0.8206], ["O", 0.7927, 0.5561, 0.0125], ["O", 0.3419, 0.7986, 0.3796], ["Si", 0.1775, 0.1665, 0.2543], ["O", 0.4871, 0.1906, 0.1059], ["O", 0.2214, 0.4872, 0.7737], ["O", 0.8332, 0.7376, 0.5075], ["O", 0.7104, 0.9479, 0.235], ["O", 0.3967, 0.3948, 0.8711], ["O", 0.996, 0.8821, 0.7813]]}, "run_times": ["r²SCAN and HSE06 on the channel's crystal in our DFT code (8 atoms): 26 s on 16 vCPUs (Intel Xeon).", "melt, quench and vibrations of the glass with PET-MAD, 6 runs (110 atoms): 1,459 to 1,512 s each on 4 vCPUs (AMD EPYC).", "r²SCAN relaxation of the glass in our DFT code, 6 runs (110 atoms): 157 to 407 s each on 16 vCPUs (AMD EPYC, Intel Xeon).", "levels of the glass in our DFT code, once with HSE06 and twice with dielectric-dependent PBE0, 6 runs (110 atoms): 217 to 561 s each on 16 vCPUs (AMD EPYC, Intel Xeon).", "melt and quench of the insulator on the channel with PET-MAD, 10 runs (225 atoms): 557 to 1,465 s each on 16 vCPUs (AMD EPYC, Intel Xeon).", "r²SCAN relaxation of the stack in our DFT code, 10 runs (225 atoms): 136 to 339 s each on 16 vCPUs (AMD EPYC, Intel Xeon)."]}